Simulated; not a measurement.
{"material": "Zr on InP(001)", "family": "semiconductors under one contact", "design": {"semiconductor": "InP", "face": "(001)", "contact": "Zr"}, "name": "Zr on InP(001)", "semiconductor": "InP", "semiconductor_face": "(001)", "contact": "Zr", "contact_structure": "hcp", "contact_space_group": "P6_3/mmc", "spin": "none, so any magnetic order is left out", "terminating_element": null, "segregated_element": null, "method": "Periodic cells of alternating semiconductor and contact, each with two interfaces and its own orientation of the contact, which takes the strain. The learned potential PET-MAD chose each cell's endings and arrangement. Our DFT code then relaxed all but the semiconductor's middle in r²SCAN (PAW, 480 eV). A barrier joins r²SCAN's Fermi level to the bulk's HSE06 band edges through the electrostatic potential in that middle, with spin–orbit coupling in the valence edge. It and the interface energy are means of the cell's two interfaces. The interface energy is against the bulk semiconductor and the strained contact, whose strain energy is the learned potential's, at the chemical potentials given, which are in the middle of any range that is left free, and against the pure element for any added atoms. That with no reservoir has each cell at the potentials that favour it least, of those that the two crystals allow. A relaxation has settled once its forces are under 0.12 eV/Å and the next step promises under 0.03 eV, or once they are under 0.35 eV/Å and two steps have gained under 0.03 eV.", "check_against_measurements": {"summary": "The calculated electron barriers were compared with 84 published values, for cleanly laid metals and a few silicides on 16 semiconductors, and their difference between two semiconductors under one contact was 0.42 eV off (root mean square), or 0.38 eV without two partly finished cases. Diamond, SiC, GaN and ZnO were then set aside, as their barriers had been 0.6 to 1.2 eV off in separate checks of changing the contact, and on the other eleven it was 0.30 eV off, against 0.58 eV for predicting none, with barriers that were 0.16 eV too low on average, and nearly 0.4 eV on ZnS, ZnTe and CdTe. The difference between two contacts on one III–V crystal was worse than predicting none, and so was that between two nitrides or other such compounds on Si or Ge. On Ge, counting a later comparison, six of the seven contacts that were calculated under 0.35 eV measure 0.49 to 0.60. The ordered alloys, InAs, GaSb, AlSb, AlP, BP, BAs, BeTe, CdSe, the polar faces of CdS, compound contacts on any of these but Si and Ge, hole barriers, interface energies and the effect of changing the face are unchecked.", "properties": {"electron barrier": {"bar": "missed, with an error in a change of 0.42 eV, against a bar of 0.40 and 1.50 for predicting no change, once two partly finished cases are counted", "least_change_taken_as_resolved": "0.45 eV"}}, "failed": {"a barrier's change between two contacts on one III–V crystal": "an error in a change of 0.22 eV, against a bar of 0.40 and 0.17 for predicting no change", "a barrier's change between two nitrides or other such compounds on Si or Ge": "an error in a change of 0.36 eV, against a bar of 0.40 and 0.26 for predicting no change"}}, "notes": ["every interface is clean and at 0 K; the search lets the outer 3 to 4 Å of each crystal mix, which for a reactive metal can take up most or all of the contact, as that may be only 11 Å thick", "the search is short and can miss the lowest arrangement, and the barriers have no image lowering or band bending", "the k-mesh is shifted to leave out the zone's centre, so states at a band's very edge aren't sampled; a negative barrier means that the Fermi level lies in the band, and its size is rough", "VASP supplied the band edges' small steps from the k-mesh to the true extrema, and the spin–orbit shift"], "caution": "Some of these results are doubtful; see the notes after them.", "electron_barrier_eV": 0.32, "hole_barrier_eV": 1.02, "hse06_band_gap_eV": 1.34, "interface_energy_J_per_m2": -2.11, "interface_energy_with_no_reservoir_J_per_m2": -1.81, "values_are": "means over the cells", "cells_without_a_result": 0, "barrier_standard_error_eV": 0.08, "barrier_standard_error_is": "from the 0.14 eV by which such a contact's cells usually scatter", "chemical_potentials_against_the_elements_eV": {"In": -0.38, "P": -0.38, "Zr": 0.0}, "cells": [{"contact_face": "(0001)", "contact_strains_percent": [5.1, 1.1], "area_angstrom2": 87.1, "formula": "In40P49Zr62", "electron_barrier_eV": 0.32, "hole_barrier_eV": 1.02, "interface_energy_J_per_m2": -2.17, "rough_electron_barriers_at_the_semiconductors_upper_and_lower_faces_from_the_field_in_its_middle_eV": [0.53, 0.11], "k_mesh": [6, 2, 1], "largest_force_eV_per_angstrom": 0.099, "relaxation_settled": true, "thickest_mixed_layer_angstrom": 5.1, "contact_atoms": 62, "contact_atoms_over_3.6_angstrom_from_the_semiconductors": 26, "structure_from_the_learned_potential": {"lattice_angstrom": [[4.174, 4.174, 0.0], [-12.523, 8.349, 0.0], [6.998, -3.999, 41.799]], "species": ["Zr", "Zr", "Zr", "Zr", "Zr", "Zr", "Zr", "Zr", "Zr", "P", "P", "P", "P", "P", "P", "Zr", "Zr", "Zr", "Zr", "Zr", "Zr", "Zr", "Zr", "P", "In", "In", "In", "In", "In", "P", "P", "P", "P", "P", "In", "In", "In", "In", "In", "P", "P", "P", "P", "P", "In", "In", "In", "In", "In", "P", "P", "P", "P", "P", "In", "In", "In", "In", "In", "P", "P", "P", "P", "P", "In", "In", "In", "In", "In", "P", "P", "P", "P", "P", "In", "In", "In", "In", "In", "P", "P", "P", "P", "P", "In", "In", "In", "In", "In", "P", "P", "P", "P", "P", "In", "In", "In", "Zr", "In", "In", "P", "Zr", "Zr", "Zr", "Zr", "Zr", "P", "Zr", "Zr", "Zr", "P", "P", "P", "P", "Zr", "Zr", "P", "Zr", "Zr", "Zr", "Zr", "Zr", "Zr", "Zr", "Zr", "Zr", "Zr", "Zr", "Zr", "Zr", "Zr", "Zr", "Zr", "Zr", "Zr", "Zr", "Zr", "Zr", "Zr", "Zr", "Zr", "Zr", "Zr", "Zr", "Zr", "Zr", "Zr", "Zr", "Zr", "Zr", "Zr"], "cartesian_positions_angstrom": [[-7.627, 11.72, -16.223], [-0.683, 4.622, -15.731], [-4.152, 3.84, -15.961], [-8.456, 8.533, -15.833], [-2.828, 6.976, -15.841], [1.592, 2.348, -15.702], [-6.028, 6.307, -15.778], [-5.086, 9.47, -15.65], [2.449, 5.528, -15.544], [-7.166, 10.104, -14.308], [-12.109, 9.042, -14.104], [-4.549, 7.556, -13.966], [-7.907, 6.701, -13.994], [1.098, 4.228, -13.651], [-2.41, 3.474, -14.204], [-0.219, 6.425, -13.08], [-10.04, 7.835, -13.15], [-9.181, 11.192, -13.133], [-3.413, 5.477, -12.959], [-0.584, 2.576, -12.76], [-6.664, 8.363, -12.576], [-2.457, 8.801, -13.149], [0.107, 4.465, -10.441], [-8.815, 9.3, -11.386], [-2.18, 6.695, -10.53], [-6.299, 10.52, -10.471], [-5.369, 6.153, -10.6], [1.386, 1.776, -10.353], [-2.832, 3.077, -10.736], [-1.993, 8.586, -8.86], [2.054, 4.06, -8.928], [-6.164, 8.283, -9.116], [-10.594, 8.221, -8.75], [-1.949, 4.565, -8.834], [-0.11, -0.118, -7.29], [-4.157, 8.427, -7.474], [-8.292, 8.286, -7.544], [0.081, 4.142, -7.265], [-4.147, 4.241, -7.345], [-0.025, 2.029, -5.896], [-8.347, 6.282, -5.934], [-8.366, 10.303, -5.91], [0.031, 6.293, -5.904], [-4.154, 6.347, -5.924], [-6.262, 10.436, -4.428], [-2.087, 6.262, -4.428], [-6.262, 6.262, -4.428], [2.087, 2.087, -4.428], [-2.087, 2.087, -4.428], [-10.436, 8.349, -2.952], [-6.262, 4.174, -2.952], [-6.262, 8.349, -2.952], [2.087, 4.174, -2.952], [-2.087, 4.174, -2.952], [-4.174, 8.349, -1.476], [0.0, 4.174, -1.476], [-4.174, 4.174, -1.476], [-8.349, 8.349, -1.476], [0.0, 0.0, -1.476], [-8.349, 6.262, 0.0], [0.0, 6.262, 0.0], [-4.174, 6.262, 0.0], [-8.349, 10.436, 0.0], [0.0, 2.087, 0.0], [-2.087, 6.262, 1.476], [2.087, 2.087, 1.476], [-2.087, 2.087, 1.476], [-6.262, 6.262, 1.476], [-6.262, 10.436, 1.476], [-6.262, 4.174, 2.952], [2.087, 4.174, 2.952], [-2.087, 4.174, 2.952], [-6.262, 8.349, 2.952], [-10.436, 8.349, 2.952], [0.0, 4.174, 4.428], [-8.349, 8.349, 4.428], [0.0, 0.0, 4.428], [-4.174, 4.174, 4.428], [-4.174, 8.349, 4.428], [0.077, 6.251, 5.9], [-8.291, 10.425, 5.867], [-0.082, 2.118, 5.893], [-4.23, 6.25, 5.943], [-8.346, 6.266, 5.939], [2.084, 2.135, 7.197], [-6.314, 6.377, 7.526], [-6.257, 10.383, 7.435], [-2.087, 2.168, 7.52], [-2.055, 6.112, 7.273], [-6.101, 4.057, 8.613], [-10.608, 8.418, 8.675], [2.219, 4.144, 8.767], [-6.312, 8.439, 9.155], [-1.984, 4.276, 9.171], [-8.693, 8.976, 10.165], [0.362, 3.543, 10.355], [0.025, 0.287, 10.413], [-4.284, 4.134, 10.445], [-3.226, 7.163, 10.516], [-8.642, 5.757, 11.115], [-5.906, 5.916, 11.27], [-1.378, 5.253, 12.177], [-6.703, 8.159, 12.225], [-10.525, 7.431, 12.818], [1.79, 5.248, 12.838], [-9.21, 10.411, 12.814], [-3.707, 3.335, 12.86], [0.534, 2.068, 12.896], [-2.126, 8.337, 13.195], [-4.162, 6.16, 13.2], [-4.709, 8.619, 13.944], [3.952, 4.135, 14.194], [-8.491, 8.249, 14.196], [-0.204, 4.205, 14.229], [-0.118, 6.654, 15.446], [-6.348, 7.32, 15.541], [-5.109, 5.059, 15.454], [-10.655, 8.914, 15.679], [-0.92, 2.12, 15.768], [1.868, 3.598, 15.686], [-2.422, 4.801, 15.561], [-9.16, 6.215, 15.851], [-7.943, 10.316, 15.789], [-3.188, 7.762, 15.998], [-7.561, 7.891, 18.346], [-4.352, 8.678, 18.462], [-9.862, 10.184, 18.407], [-10.718, 6.899, 18.488], [0.287, 4.085, 18.291], [-0.516, 0.711, 18.43], [-1.883, 6.348, 18.384], [-2.783, 3.017, 18.283], [-5.094, 5.323, 18.054], [-6.179, 9.05, 20.977], [-7.099, 5.882, 20.828], [-8.478, 11.437, 20.946], [-9.4, 8.222, 20.914], [1.706, 5.319, 20.865], [0.738, 2.171, 20.91], [-4.754, 3.561, 20.932], [-1.517, 4.411, 20.851], [-3.901, 6.754, 20.838], [-7.555, 7.728, 23.464], [-4.145, 8.683, 23.501], [-9.804, 10.147, 23.389], [-10.727, 6.744, 23.394], [0.437, 4.167, 23.476], [-0.419, 0.815, 23.509], [-2.123, 6.232, 23.36], [-2.702, 3.066, 23.364], [-5.28, 5.632, 23.366]]}, "structure_relaxed_in_r2scan": {"lattice_angstrom": [[4.174, 4.174, 0.0], [-12.523, 8.349, 0.0], [7.01, -3.826, 41.769]], "species": ["Zr", "Zr", "Zr", "Zr", "Zr", "Zr", "Zr", "Zr", "Zr", "P", "P", "P", "P", "P", "P", "Zr", "Zr", "Zr", "Zr", "Zr", "Zr", "Zr", "Zr", "P", "In", "In", "In", "In", "In", "P", "P", "P", "P", "P", "In", "In", "In", "In", "In", "P", "P", "P", "P", "P", "In", "In", "In", "In", "In", "P", "P", "P", "P", "P", "In", "In", "In", "In", "In", "P", "P", "P", "P", "P", "In", "In", "In", "In", "In", "P", "P", "P", "P", "P", "In", "In", "In", "In", "In", "P", "P", "P", "P", "P", "In", "In", "In", "In", "In", "P", "P", "P", "P", "P", "In", "In", "In", "Zr", "In", "In", "P", "Zr", "Zr", "Zr", "Zr", "Zr", "P", "Zr", "Zr", "Zr", "P", "P", "P", "P", "Zr", "Zr", "P", "Zr", "Zr", "Zr", "Zr", "Zr", "Zr", "Zr", "Zr", "Zr", "Zr", "Zr", "Zr", "Zr", "Zr", "Zr", "Zr", "Zr", "Zr", "Zr", "Zr", "Zr", "Zr", "Zr", "Zr", "Zr", "Zr", "Zr", "Zr", "Zr", "Zr", "Zr", "Zr", "Zr", "Zr"], "cartesian_positions_angstrom": [[-7.584, 11.63, -16.37], [-0.646, 4.554, -15.906], [-4.03, 3.74, -15.804], [-8.314, 8.526, -15.822], [-2.765, 6.985, -15.799], [1.84, 2.275, -15.757], [-5.995, 6.23, -15.893], [-4.98, 9.418, -15.604], [2.539, 5.6, -15.564], [-7.057, 10.144, -14.346], [-12.037, 8.988, -14.287], [-4.519, 7.475, -13.954], [-7.817, 6.665, -13.98], [1.201, 4.161, -13.908], [-2.233, 3.473, -14.046], [-0.09, 6.258, -13.051], [-9.973, 7.904, -13.194], [-9.11, 11.168, -13.198], [-3.41, 5.435, -12.888], [-0.282, 2.499, -12.784], [-6.599, 8.38, -12.627], [-2.363, 8.733, -13.156], [0.003, 4.331, -10.377], [-8.658, 9.357, -11.377], [-2.085, 6.703, -10.571], [-6.162, 10.532, -10.507], [-5.363, 6.154, -10.542], [1.569, 1.752, -10.445], [-2.424, 2.509, -10.636], [-2.015, 8.533, -8.847], [2.04, 4.242, -8.922], [-6.123, 8.292, -9.094], [-10.529, 8.238, -8.78], [-2.051, 4.434, -8.877], [-0.058, -0.089, -7.335], [-4.157, 8.406, -7.444], [-8.251, 8.297, -7.549], [0.031, 4.172, -7.262], [-4.18, 4.216, -7.346], [-0.017, 2.041, -5.9], [-8.345, 6.29, -5.927], [-8.364, 10.338, -5.927], [0.017, 6.292, -5.887], [-4.153, 6.319, -5.912], [-6.262, 10.436, -4.428], [-2.087, 6.262, -4.428], [-6.262, 6.262, -4.428], [2.087, 2.087, -4.428], [-2.087, 2.087, -4.428], [-10.436, 8.349, -2.952], [-6.262, 4.174, -2.952], [-6.262, 8.349, -2.952], [2.087, 4.174, -2.952], [-2.087, 4.174, -2.952], [-4.174, 8.349, -1.476], [0.0, 4.174, -1.476], [-4.174, 4.174, -1.476], [-8.349, 8.349, -1.476], [0.0, 0.0, -1.476], [-8.349, 6.262, 0.0], [0.0, 6.262, 0.0], [-4.174, 6.262, 0.0], [-8.349, 10.436, 0.0], [0.0, 2.087, 0.0], [-2.087, 6.262, 1.476], [2.087, 2.087, 1.476], [-2.087, 2.087, 1.476], [-6.262, 6.262, 1.476], [-6.262, 10.436, 1.476], [-6.262, 4.174, 2.952], [2.087, 4.174, 2.952], [-2.087, 4.174, 2.952], [-6.262, 8.349, 2.952], [-10.436, 8.349, 2.952], [0.0, 4.174, 4.428], [-8.349, 8.349, 4.428], [0.0, 0.0, 4.428], [-4.174, 4.174, 4.428], [-4.174, 8.349, 4.428], [0.061, 6.259, 5.884], [-8.285, 10.42, 5.866], [-0.051, 2.115, 5.878], [-4.233, 6.265, 5.942], [-8.371, 6.261, 5.943], [2.097, 2.093, 7.22], [-6.33, 6.393, 7.508], [-6.276, 10.398, 7.479], [-2.08, 2.164, 7.474], [-2.054, 6.169, 7.29], [-6.001, 4.102, 8.661], [-10.631, 8.423, 8.752], [2.263, 4.142, 8.701], [-6.456, 8.435, 9.134], [-1.873, 4.264, 9.085], [-8.813, 8.954, 10.358], [0.438, 3.746, 10.341], [-0.026, 0.163, 10.471], [-4.08, 4.168, 10.458], [-3.044, 7.349, 10.664], [-8.298, 5.895, 11.057], [-5.57, 6.02, 11.306], [-1.186, 5.463, 12.15], [-6.366, 8.309, 11.947], [-10.071, 7.192, 13.155], [2.016, 5.346, 12.798], [-8.973, 10.582, 12.889], [-3.472, 3.458, 12.865], [0.774, 2.121, 12.888], [-1.899, 8.604, 13.292], [-3.888, 6.384, 13.33], [-4.506, 9.0, 13.906], [4.176, 4.251, 14.277], [-7.998, 8.5, 14.184], [-0.102, 4.261, 14.139], [0.051, 6.844, 15.341], [-5.945, 7.595, 15.646], [-4.808, 5.277, 15.534], [-10.3, 9.093, 15.465], [-0.694, 2.144, 15.854], [1.959, 3.733, 15.606], [-2.126, 4.887, 15.699], [-8.704, 6.524, 15.971], [-7.725, 10.536, 16.005], [-2.878, 7.897, 16.092], [-7.483, 7.974, 18.505], [-4.411, 8.598, 18.434], [-9.895, 10.232, 18.328], [-10.615, 6.802, 18.576], [0.234, 3.978, 18.243], [-0.453, 0.798, 18.637], [-1.857, 6.448, 18.717], [-2.834, 2.888, 18.196], [-4.958, 5.412, 18.104], [-6.013, 9.241, 21.157], [-7.025, 5.713, 20.746], [-8.415, 11.352, 20.869], [-9.444, 8.34, 20.853], [1.505, 5.412, 20.8], [0.96, 2.32, 21.06], [-4.518, 3.821, 21.107], [-1.454, 4.182, 20.758], [-4.112, 6.883, 20.838], [-7.618, 7.667, 23.365], [-3.868, 8.765, 23.52], [-9.551, 10.109, 23.463], [-10.698, 7.046, 23.449], [0.545, 4.444, 23.509], [-0.534, 0.723, 23.392], [-2.076, 6.194, 23.093], [-2.386, 3.176, 23.436], [-5.194, 5.895, 23.433]]}}, {"contact_face": "(10-11)", "contact_strains_percent": [-1.7, -7.0], "area_angstrom2": 52.3, "formula": "In24P30Zr33", "electron_barrier_eV": 0.24, "hole_barrier_eV": 1.09, "interface_energy_J_per_m2": -2.1, "k_mesh": [6, 4, 1], "largest_force_eV_per_angstrom": 0.123, "relaxation_settled": true, "thickest_mixed_layer_angstrom": 4.8, "contact_atoms": 33, "contact_atoms_over_3.6_angstrom_from_the_semiconductors": 11, "structure_from_the_learned_potential": {"lattice_angstrom": [[4.174, 4.174, 0.0], [-8.349, 4.174, 0.0], [4.132, -0.581, 39.375]], "species": ["Zr", "Zr", "Zr", "Zr", "Zr", "P", "P", "Zr", "Zr", "Zr", "Zr", "In", "P", "P", "Zr", "P", "Zr", "In", "In", "P", "P", "P", "In", "In", "In", "P", "P", "P", "In", "In", "In", "P", "P", "P", "In", "In", "In", "P", "P", "P", "In", "In", "In", "P", "P", "P", "In", "In", "In", "P", "P", "P", "In", "In", "In", "P", "P", "P", "In", "In", "Zr", "In", "Zr", "Zr", "Zr", "P", "P", "P", "P", "Zr", "Zr", "Zr", "Zr", "Zr", "Zr", "Zr", "Zr", "Zr", "Zr", "Zr", "Zr", "Zr", "Zr", "Zr", "Zr", "Zr", "Zr"], "cartesian_positions_angstrom": [[-4.037, 2.489, -16.444], [-0.76, 1.22, -16.305], [-5.826, 6.205, -16.263], [-2.902, 7.262, -16.259], [-1.69, 4.255, -16.155], [1.106, 4.221, -15.59], [-7.111, 4.867, -14.299], [-4.448, 4.715, -14.024], [-2.772, 2.177, -13.854], [3.153, 3.757, -13.529], [0.079, 2.864, -13.498], [-1.618, 5.757, -13.623], [0.988, 4.592, -12.025], [-4.286, 3.136, -11.855], [-6.575, 4.325, -11.705], [-4.3, 6.347, -11.726], [-1.901, 2.094, -10.789], [1.593, 2.668, -10.328], [-2.189, 5.991, -10.133], [-6.302, 4.118, -8.977], [2.12, 4.536, -8.769], [-2.053, 3.899, -8.854], [-4.224, 4.139, -7.458], [4.218, 4.156, -7.378], [0.01, 4.202, -7.331], [-4.177, 6.223, -5.944], [0.02, 2.081, -5.908], [-4.19, 2.116, -5.896], [-2.087, 2.087, -4.428], [-2.087, 6.262, -4.428], [-6.262, 6.262, -4.428], [-2.087, 4.174, -2.952], [-6.262, 4.174, -2.952], [2.087, 4.174, -2.952], [4.174, 4.174, -1.476], [0.0, 4.174, -1.476], [-4.174, 4.174, -1.476], [0.0, 2.087, 0.0], [-4.174, 2.087, 0.0], [-4.174, 6.262, 0.0], [-2.087, 6.262, 1.476], [2.087, 2.087, 1.476], [-2.087, 2.087, 1.476], [-6.262, 4.174, 2.952], [2.087, 4.174, 2.952], [-2.087, 4.174, 2.952], [0.0, 4.174, 4.428], [-4.174, 4.174, 4.428], [0.0, 0.0, 4.428], [-4.162, 2.077, 5.865], [-4.224, 6.28, 5.944], [0.033, 2.08, 5.933], [2.068, 2.168, 7.516], [-2.104, 1.964, 7.342], [-2.06, 6.321, 7.305], [-2.08, 4.131, 8.652], [-6.367, 4.172, 8.917], [2.137, 4.279, 9.173], [-0.228, 3.267, 10.203], [-4.05, 4.674, 10.179], [-4.083, 8.177, 10.754], [-1.361, 6.404, 10.929], [1.353, 5.44, 11.728], [0.215, 2.256, 12.929], [-3.587, 5.839, 12.906], [2.848, 3.64, 13.016], [-6.435, 4.362, 12.979], [-2.36, 3.142, 13.526], [-0.699, 4.777, 13.568], [-4.846, 3.008, 14.502], [1.607, 5.029, 14.917], [-7.909, 3.95, 15.333], [-5.827, 6.036, 15.193], [-2.73, 5.027, 15.658], [-0.461, 2.915, 15.748], [-3.811, 6.371, 18.199], [2.195, 3.944, 17.69], [-0.666, 5.024, 17.942], [-5.48, 3.85, 17.464], [0.509, 1.42, 18.222], [-2.638, 2.835, 17.935], [-5.993, 6.148, 20.47], [0.025, 4.011, 20.88], [-2.842, 4.686, 20.572], [-7.629, 3.511, 21.108], [-1.599, 1.305, 20.462], [-4.9, 2.785, 20.401]]}, "structure_relaxed_in_r2scan": {"lattice_angstrom": [[4.174, 4.174, 0.0], [-8.349, 4.174, 0.0], [4.21, -0.539, 39.299]], "species": ["Zr", "Zr", "Zr", "Zr", "Zr", "P", "P", "Zr", "Zr", "Zr", "Zr", "In", "P", "P", "Zr", "P", "Zr", "In", "In", "P", "P", "P", "In", "In", "In", "P", "P", "P", "In", "In", "In", "P", "P", "P", "In", "In", "In", "P", "P", "P", "In", "In", "In", "P", "P", "P", "In", "In", "In", "P", "P", "P", "In", "In", "In", "P", "P", "P", "In", "In", "Zr", "In", "Zr", "Zr", "Zr", "P", "P", "P", "P", "Zr", "Zr", "Zr", "Zr", "Zr", "Zr", "Zr", "Zr", "Zr", "Zr", "Zr", "Zr", "Zr", "Zr", "Zr", "Zr", "Zr", "Zr"], "cartesian_positions_angstrom": [[-3.965, 2.48, -16.4], [-0.758, 1.266, -16.273], [-5.848, 6.229, -16.239], [-2.898, 7.269, -16.159], [-1.676, 4.265, -16.21], [1.126, 4.254, -15.597], [-7.145, 4.967, -14.272], [-4.467, 4.686, -13.997], [-2.767, 2.165, -13.804], [3.124, 3.74, -13.53], [0.019, 2.948, -13.518], [-1.603, 5.77, -13.625], [1.023, 4.537, -11.963], [-4.276, 3.131, -11.823], [-6.663, 4.239, -11.734], [-4.362, 6.293, -11.711], [-1.908, 2.111, -10.75], [1.553, 2.531, -10.27], [-2.162, 5.941, -10.215], [-6.312, 4.108, -8.989], [2.113, 4.472, -8.785], [-2.038, 3.918, -8.822], [-4.23, 4.154, -7.474], [4.211, 4.158, -7.384], [0.035, 4.22, -7.316], [-4.178, 6.227, -5.934], [0.019, 2.086, -5.903], [-4.189, 2.139, -5.887], [-2.087, 2.087, -4.428], [-2.087, 6.262, -4.428], [-6.262, 6.262, -4.428], [-2.087, 4.174, -2.952], [-6.262, 4.174, -2.952], [2.087, 4.174, -2.952], [4.174, 4.174, -1.476], [0.0, 4.174, -1.476], [-4.174, 4.174, -1.476], [0.0, 2.087, 0.0], [-4.174, 2.087, 0.0], [-4.174, 6.262, 0.0], [-2.087, 6.262, 1.476], [2.087, 2.087, 1.476], [-2.087, 2.087, 1.476], [-6.262, 4.174, 2.952], [2.087, 4.174, 2.952], [-2.087, 4.174, 2.952], [0.0, 4.174, 4.428], [-4.174, 4.174, 4.428], [0.0, 0.0, 4.428], [-4.174, 2.077, 5.853], [-4.234, 6.28, 5.938], [-0.002, 2.082, 5.929], [2.043, 2.167, 7.509], [-2.137, 1.943, 7.366], [-2.068, 6.306, 7.307], [-2.123, 4.126, 8.643], [-6.373, 4.159, 8.918], [2.113, 4.244, 9.18], [-0.259, 3.333, 10.192], [-4.1, 4.842, 10.123], [-4.073, 8.159, 10.818], [-1.304, 6.502, 10.949], [1.385, 5.419, 11.767], [0.26, 2.274, 12.901], [-3.583, 5.855, 12.862], [2.833, 3.574, 13.045], [-6.418, 4.389, 12.965], [-2.287, 3.071, 13.563], [-0.654, 4.759, 13.531], [-4.808, 2.999, 14.447], [1.574, 4.949, 14.931], [-7.881, 3.917, 15.308], [-5.765, 6.002, 15.206], [-2.667, 4.983, 15.612], [-0.492, 2.818, 15.742], [-3.76, 6.419, 18.099], [2.188, 3.948, 17.708], [-0.613, 4.867, 17.96], [-5.402, 3.823, 17.408], [0.556, 1.318, 18.109], [-2.698, 2.777, 17.874], [-5.964, 6.249, 20.422], [0.123, 4.116, 20.909], [-2.762, 4.721, 20.48], [-7.556, 3.581, 21.037], [-1.485, 1.41, 20.456], [-4.808, 2.862, 20.386]]}}, {"contact_face": "(0001)", "contact_strains_percent": [1.2, -5.5], "area_angstrom2": 104.6, "formula": "In48P57Zr81", "electron_barrier_eV": 0.39, "hole_barrier_eV": 0.95, "interface_energy_J_per_m2": -2.07, "rough_electron_barriers_at_the_semiconductors_upper_and_lower_faces_from_the_field_in_its_middle_eV": [0.48, 0.3], "k_mesh": [4, 2, 1], "largest_force_eV_per_angstrom": 0.076, "relaxation_settled": true, "thickest_mixed_layer_angstrom": 3.2, "contact_atoms": 81, "contact_atoms_over_3.6_angstrom_from_the_semiconductors": 37, "structure_from_the_learned_potential": {"lattice_angstrom": [[4.174, 8.349, 0.0], [-8.349, 8.349, 0.0], [0.842, -1.066, 42.153]], "species": ["Zr", "Zr", "Zr", "Zr", "Zr", "Zr", "Zr", "Zr", "Zr", "Zr", "Zr", "Zr", "P", "P", "P", "P", "P", "Zr", "Zr", "Zr", "Zr", "Zr", "Zr", "Zr", "Zr", "Zr", "P", "Zr", "Zr", "Zr", "In", "In", "P", "In", "In", "In", "In", "P", "P", "P", "P", "P", "P", "In", "In", "In", "In", "In", "In", "P", "P", "P", "P", "P", "P", "In", "In", "In", "In", "In", "In", "P", "P", "P", "P", "P", "P", "In", "In", "In", "In", "In", "In", "P", "P", "P", "P", "P", "P", "In", "In", "In", "In", "In", "In", "P", "P", "P", "P", "P", "P", "In", "In", "In", "In", "In", "In", "P", "P", "P", "P", "P", "P", "In", "In", "In", "In", "In", "In", "P", "P", "P", "P", "P", "P", "In", "In", "In", "In", "In", "In", "P", "P", "Zr", "Zr", "Zr", "Zr", "Zr", "Zr", "Zr", "Zr", "Zr", "P", "P", "P", "P", "P", "P", "Zr", "Zr", "Zr", "Zr", "Zr", "Zr", "Zr", "Zr", "Zr", "Zr", "Zr", "Zr", "Zr", "Zr", "Zr", "Zr", "Zr", "Zr", "Zr", "Zr", "Zr", "Zr", "Zr", "Zr", "Zr", "Zr", "Zr", "Zr", "Zr", "Zr", "Zr", "Zr", "Zr", "Zr", "Zr", "Zr", "Zr", "Zr", "Zr", "Zr", "Zr", "Zr", "Zr", "Zr", "Zr", "Zr", "Zr", "Zr"], "cartesian_positions_angstrom": [[-1.954, 8.975, -16.222], [-4.878, 9.03, -16.181], [0.002, 0.247, -16.133], [1.032, 8.755, -16.082], [-3.639, 11.792, -16.102], [1.406, 2.987, -16.022], [-0.545, 11.675, -15.98], [-0.363, 6.031, -15.863], [-3.368, 6.157, -15.656], [-1.696, 3.288, -15.608], [-2.254, 14.699, -15.605], [2.776, 5.829, -15.274], [-6.555, 8.929, -14.216], [2.589, 8.348, -14.05], [0.636, 4.411, -13.905], [-1.536, 7.748, -13.926], [-3.546, 13.008, -13.697], [-2.43, 10.487, -13.56], [-5.471, 11.219, -13.34], [0.621, 10.26, -13.304], [-0.943, 13.222, -13.23], [-0.258, 2.003, -13.127], [-4.294, 7.846, -13.13], [-1.833, 5.174, -12.988], [0.87, 6.878, -12.974], [-3.788, 15.436, -12.851], [-3.988, 9.828, -11.515], [-1.545, 8.414, -11.304], [0.895, 4.184, -11.159], [-3.793, 12.314, -10.957], [-6.832, 9.492, -10.946], [-0.748, 11.307, -10.951], [-0.379, 6.243, -10.824], [-1.98, 2.171, -10.551], [-6.132, 6.408, -10.45], [2.786, 6.601, -10.408], [-3.139, 6.108, -10.301], [-5.957, 12.602, -9.083], [-2.048, 12.527, -8.949], [-2.178, 4.147, -8.881], [2.107, 8.502, -8.875], [-2.22, 8.306, -8.852], [-6.305, 8.334, -8.758], [-0.056, 0.052, -7.345], [0.04, 4.228, -7.51], [-0.048, 8.263, -7.49], [0.016, 12.449, -7.284], [-4.219, 8.394, -7.349], [-4.099, 12.522, -7.326], [0.02, 2.17, -5.938], [0.027, 6.24, -5.94], [-0.024, 10.326, -5.912], [-4.188, 6.259, -5.909], [-4.174, 10.454, -5.876], [-4.171, 14.633, -5.907], [-6.262, 6.262, -4.428], [-6.262, 10.436, -4.428], [2.087, 6.262, -4.428], [-2.087, 2.087, -4.428], [-2.087, 6.262, -4.428], [-2.087, 10.436, -4.428], [-6.262, 8.349, -2.952], [2.087, 4.174, -2.952], [2.087, 8.349, -2.952], [-2.087, 4.174, -2.952], [-2.087, 8.349, -2.952], [-2.087, 12.524, -2.952], [0.0, 12.524, -1.476], [-4.174, 8.349, -1.476], [-4.174, 12.524, -1.476], [0.0, 0.0, -1.476], [0.0, 4.174, -1.476], [0.0, 8.349, -1.476], [-4.174, 6.262, 0.0], [-4.174, 10.436, 0.0], [-4.174, 14.611, 0.0], [0.0, 2.087, 0.0], [0.0, 6.262, 0.0], [0.0, 10.436, 0.0], [-2.087, 2.087, 1.476], [-2.087, 6.262, 1.476], [-2.087, 10.436, 1.476], [-2.087, 14.611, 1.476], [-6.262, 10.436, 1.476], [2.087, 6.262, 1.476], [-2.087, 4.174, 2.952], [-2.087, 8.349, 2.952], [-2.087, 12.524, 2.952], [-6.262, 8.349, 2.952], [2.087, 4.174, 2.952], [2.087, 8.349, 2.952], [0.0, 0.0, 4.428], [0.0, 4.174, 4.428], [0.0, 8.349, 4.428], [-4.174, 4.174, 4.428], [-4.174, 8.349, 4.428], [-4.174, 12.524, 4.428], [0.033, 2.083, 5.934], [0.043, 6.262, 5.915], [-0.028, 10.426, 5.914], [-4.158, 6.258, 5.872], [-4.191, 10.446, 5.897], [-4.226, 14.615, 5.918], [-2.088, 14.629, 7.293], [-6.224, 10.504, 7.443], [2.075, 6.294, 7.485], [-2.097, 2.023, 7.358], [-2.068, 6.222, 7.334], [-2.129, 10.387, 7.389], [-2.072, 4.105, 8.797], [-6.098, 8.357, 8.819], [-2.156, 12.529, 8.786], [-2.139, 8.293, 8.858], [2.071, 8.405, 8.993], [2.074, 4.191, 9.046], [-4.204, 4.624, 10.099], [-4.004, 16.502, 10.226], [-4.107, 13.297, 10.28], [-0.132, 7.775, 10.32], [-0.11, 4.626, 10.381], [-4.117, 7.696, 10.457], [-4.183, 10.584, 11.68], [-0.137, 11.249, 12.311], [-6.112, 12.167, 12.5], [-4.375, 15.091, 12.718], [-2.117, 9.341, 12.79], [-6.15, 9.014, 12.771], [-0.544, 6.205, 12.829], [-1.586, 3.304, 12.927], [-3.95, 5.643, 12.888], [1.074, 8.882, 12.918], [-2.565, 12.376, 12.983], [-0.738, 0.703, 13.718], [1.803, 6.008, 13.728], [-6.16, 6.607, 13.772], [-4.319, 10.618, 14.005], [0.639, 2.499, 14.018], [-2.393, 7.203, 14.103], [0.084, 11.093, 14.955], [-4.358, 8.103, 15.306], [-4.627, 13.236, 15.351], [0.538, 4.708, 15.592], [-2.374, 5.165, 15.652], [-7.493, 8.004, 15.646], [2.047, 7.64, 15.679], [-0.84, 8.258, 15.821], [-2.632, 10.798, 15.935], [-1.437, 13.617, 15.943], [-6.066, 10.594, 15.942], [-1.252, 2.195, 15.927], [-3.242, 12.515, 18.361], [-1.589, 9.62, 18.625], [0.196, 6.667, 18.216], [1.988, 4.166, 18.331], [-4.535, 9.707, 18.382], [-3.009, 6.811, 18.181], [-1.2, 4.025, 18.489], [0.452, 1.329, 18.4], [-5.989, 7.129, 18.33], [-0.019, 12.136, 18.094], [1.434, 9.447, 18.324], [3.494, 6.807, 18.244], [-3.014, 10.806, 21.093], [-1.178, 7.654, 20.842], [0.495, 4.891, 21.035], [-6.152, 10.561, 20.938], [-4.223, 7.917, 20.92], [-2.686, 5.021, 21.012], [-0.938, 2.146, 21.076], [-3.303, 16.145, 20.955], [-1.521, 13.423, 20.869], [0.173, 10.612, 20.952], [1.885, 7.711, 20.847], [-4.717, 13.358, 21.028], [-3.23, 12.728, 23.874], [-1.489, 9.58, 23.416], [0.292, 6.735, 23.47], [2.05, 4.021, 23.716], [-4.579, 9.738, 23.502], [-2.749, 6.734, 23.525], [-1.207, 3.929, 23.785], [0.551, 1.272, 23.649], [-5.849, 6.921, 23.475], [-0.204, 12.427, 23.675], [1.605, 9.552, 23.572], [3.352, 6.824, 23.496]]}, "structure_relaxed_in_r2scan": {"lattice_angstrom": [[4.174, 8.349, 0.0], [-8.349, 8.349, 0.0], [0.769, -1.014, 42.117]], "species": ["Zr", "Zr", "Zr", "Zr", "Zr", "Zr", "Zr", "Zr", "Zr", "Zr", "Zr", "Zr", "P", "P", "P", "P", "P", "Zr", "Zr", "Zr", "Zr", "Zr", "Zr", "Zr", "Zr", "Zr", "P", "Zr", "Zr", "Zr", "In", "In", "P", "In", "In", "In", "In", "P", "P", "P", "P", "P", "P", "In", "In", "In", "In", "In", "In", "P", "P", "P", "P", "P", "P", "In", "In", "In", "In", "In", "In", "P", "P", "P", "P", "P", "P", "In", "In", "In", "In", "In", "In", "P", "P", "P", "P", "P", "P", "In", "In", "In", "In", "In", "In", "P", "P", "P", "P", "P", "P", "In", "In", "In", "In", "In", "In", "P", "P", "P", "P", "P", "P", "In", "In", "In", "In", "In", "In", "P", "P", "P", "P", "P", "P", "In", "In", "In", "In", "In", "In", "P", "P", "Zr", "Zr", "Zr", "Zr", "Zr", "Zr", "Zr", "Zr", "Zr", "P", "P", "P", "P", "P", "P", "Zr", "Zr", "Zr", "Zr", "Zr", "Zr", "Zr", "Zr", "Zr", "Zr", "Zr", "Zr", "Zr", "Zr", "Zr", "Zr", "Zr", "Zr", "Zr", "Zr", "Zr", "Zr", "Zr", "Zr", "Zr", "Zr", "Zr", "Zr", "Zr", "Zr", "Zr", "Zr", "Zr", "Zr", "Zr", "Zr", "Zr", "Zr", "Zr", "Zr", "Zr", "Zr", "Zr", "Zr", "Zr", "Zr", "Zr", "Zr"], "cartesian_positions_angstrom": [[-1.962, 9.006, -16.208], [-4.886, 9.035, -16.163], [0.023, 0.273, -16.126], [1.054, 8.834, -16.059], [-3.592, 11.764, -16.119], [1.429, 3.048, -16.022], [-0.512, 11.615, -15.977], [-0.338, 6.079, -15.894], [-3.378, 6.168, -15.677], [-1.709, 3.39, -15.598], [-2.239, 14.674, -15.608], [2.778, 5.839, -15.318], [-6.559, 8.88, -14.197], [2.625, 8.284, -14.054], [0.583, 4.419, -13.917], [-1.5, 7.748, -13.908], [-3.587, 13.015, -13.699], [-2.434, 10.5, -13.57], [-5.53, 11.282, -13.363], [0.593, 10.129, -13.277], [-0.954, 13.218, -13.201], [-0.285, 1.984, -13.16], [-4.311, 7.823, -13.134], [-1.876, 5.172, -12.974], [0.911, 6.856, -12.941], [-3.783, 15.424, -12.817], [-4.005, 9.833, -11.543], [-1.557, 8.413, -11.305], [0.892, 4.116, -11.137], [-3.845, 12.347, -10.983], [-6.795, 9.448, -11.004], [-0.774, 11.294, -10.959], [-0.447, 6.179, -10.886], [-1.986, 2.213, -10.593], [-6.176, 6.428, -10.437], [2.704, 6.578, -10.403], [-3.21, 6.107, -10.325], [-6.032, 12.609, -9.033], [-2.057, 12.519, -8.987], [-2.21, 4.173, -8.873], [2.134, 8.524, -8.893], [-2.174, 8.356, -8.851], [-6.279, 8.363, -8.758], [-0.038, 0.044, -7.347], [0.005, 4.243, -7.496], [-0.01, 8.274, -7.492], [-0.008, 12.454, -7.282], [-4.187, 8.399, -7.353], [-4.094, 12.51, -7.344], [0.013, 2.165, -5.931], [0.022, 6.256, -5.927], [-0.023, 10.336, -5.904], [-4.186, 6.268, -5.907], [-4.172, 10.454, -5.872], [-4.169, 14.62, -5.91], [-6.262, 6.262, -4.428], [-6.262, 10.436, -4.428], [2.087, 6.262, -4.428], [-2.087, 2.087, -4.428], [-2.087, 6.262, -4.428], [-2.087, 10.436, -4.428], [-6.262, 8.349, -2.952], [2.087, 4.174, -2.952], [2.087, 8.349, -2.952], [-2.087, 4.174, -2.952], [-2.087, 8.349, -2.952], [-2.087, 12.524, -2.952], [0.0, 12.524, -1.476], [-4.174, 8.349, -1.476], [-4.174, 12.524, -1.476], [0.0, 0.0, -1.476], [0.0, 4.174, -1.476], [0.0, 8.349, -1.476], [-4.174, 6.262, 0.0], [-4.174, 10.436, 0.0], [-4.174, 14.611, 0.0], [0.0, 2.087, 0.0], [0.0, 6.262, 0.0], [0.0, 10.436, 0.0], [-2.087, 2.087, 1.476], [-2.087, 6.262, 1.476], [-2.087, 10.436, 1.476], [-2.087, 14.611, 1.476], [-6.262, 10.436, 1.476], [2.087, 6.262, 1.476], [-2.087, 4.174, 2.952], [-2.087, 8.349, 2.952], [-2.087, 12.524, 2.952], [-6.262, 8.349, 2.952], [2.087, 4.174, 2.952], [2.087, 8.349, 2.952], [0.0, 0.0, 4.428], [0.0, 4.174, 4.428], [0.0, 8.349, 4.428], [-4.174, 4.174, 4.428], [-4.174, 8.349, 4.428], [-4.174, 12.524, 4.428], [0.057, 2.079, 5.928], [0.057, 6.263, 5.901], [-0.025, 10.426, 5.906], [-4.155, 6.26, 5.864], [-4.172, 10.446, 5.899], [-4.193, 14.62, 5.915], [-2.064, 14.639, 7.321], [-6.198, 10.498, 7.456], [2.098, 6.299, 7.465], [-2.081, 2.009, 7.327], [-2.056, 6.23, 7.31], [-2.116, 10.406, 7.407], [-2.019, 4.103, 8.741], [-6.064, 8.363, 8.852], [-2.089, 12.552, 8.802], [-2.11, 8.278, 8.839], [2.083, 8.399, 8.973], [2.102, 4.219, 9.013], [-4.099, 4.592, 10.114], [-4.002, 16.513, 10.236], [-4.071, 13.19, 10.312], [-0.104, 7.77, 10.328], [-0.101, 4.6, 10.371], [-4.054, 7.734, 10.469], [-4.114, 10.63, 11.479], [-0.182, 11.3, 12.365], [-6.089, 12.104, 12.543], [-4.345, 15.112, 12.734], [-2.233, 9.353, 12.809], [-5.944, 9.016, 12.739], [-0.557, 6.188, 12.814], [-1.601, 3.324, 12.97], [-3.956, 5.66, 12.866], [0.923, 8.911, 13.005], [-2.628, 12.394, 13.058], [-0.884, 0.683, 13.734], [1.817, 6.006, 13.673], [-6.153, 6.615, 13.817], [-4.355, 10.665, 14.097], [0.678, 2.359, 14.037], [-2.393, 7.2, 14.137], [0.041, 11.13, 14.987], [-4.338, 8.109, 15.396], [-4.635, 13.264, 15.421], [0.53, 4.662, 15.49], [-2.411, 5.14, 15.689], [-7.51, 8.103, 15.555], [2.028, 7.618, 15.667], [-0.84, 8.253, 15.872], [-2.651, 10.825, 15.997], [-1.438, 13.641, 15.999], [-6.066, 10.589, 16.045], [-1.279, 2.206, 15.925], [-3.29, 12.518, 18.388], [-1.64, 9.595, 18.728], [0.238, 6.624, 18.193], [1.95, 4.2, 18.281], [-4.504, 9.674, 18.437], [-3.012, 6.778, 18.213], [-1.226, 4.023, 18.484], [0.381, 1.265, 18.396], [-6.038, 7.152, 18.336], [-0.068, 12.153, 18.137], [1.358, 9.427, 18.271], [3.491, 6.816, 18.244], [-3.075, 10.85, 21.117], [-1.169, 7.629, 20.821], [0.512, 4.943, 21.009], [-6.181, 10.62, 20.888], [-4.227, 7.918, 20.927], [-2.682, 5.02, 21.027], [-0.927, 2.193, 21.062], [-3.324, 16.201, 20.985], [-1.535, 13.425, 20.905], [0.212, 10.674, 20.946], [1.877, 7.771, 20.842], [-4.737, 13.415, 21.042], [-3.272, 12.729, 23.869], [-1.508, 9.535, 23.32], [0.222, 6.772, 23.461], [2.007, 4.005, 23.654], [-4.645, 9.723, 23.464], [-2.826, 6.714, 23.537], [-1.282, 3.962, 23.778], [0.515, 1.314, 23.678], [-5.889, 6.898, 23.487], [-0.253, 12.387, 23.648], [1.621, 9.546, 23.505], [3.252, 6.808, 23.536]]}}], "notes_on_the_results": {"notes": ["in cells 1, 2 and 3 the two interfaces together are rich in the semiconductor's anions, as the search could choose among a face's endings and add atoms; a real contact with fewer to draw on could have another barrier", "in all of its cells the two crystals have mixed, so the interface isn't abrupt: the barrier there is that of the mixed layer found, and not of the contact's own crystal and face, and the interface energy includes the heat of that reaction, as far as this thin cell and short search let it go", "the search could add or remove atoms at the chemical potentials given, as if from a reservoir, and the interface energy includes what that gained; had the two crystals been their only source, with pure elements left over, the same cells would give −1.81 J/m², or less if those elements reacted in turn"]}, "run_times": ["structure search with the learned potential PET-MAD, 3 runs (87 to 186 atoms): 410 to 1,016 s each on 16 vCPUs (AMD EPYC).", "r²SCAN relaxation in our DFT code, 3 runs (87 to 186 atoms): 112 to 504 s each on 16 vCPUs (AMD EPYC).", "r²SCAN single point in our DFT code (151 atoms): 1,324 s on 16 vCPUs (AMD EPYC).", "r²SCAN single point in our DFT code (87 atoms): 306 s on 16 vCPUs (Intel Xeon).", "r²SCAN single point in our DFT code (186 atoms): 97 s on 60 vCPUs (AMD EPYC)."]}